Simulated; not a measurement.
{"formula": "HgSc2S4", "space_group": "Fd-3m", "property": "relaxed structure and formation energy", "method": {"name": "r²SCAN", "program": "dft", "known_error": "On compounds other than oxides and halides in our tests, it missed measured formation enthalpies by 0.06 eV per atom and volumes by 1.6% on average. Its competing phases and elements may have used any of our builds. Put on one zero, their energies agreed within 0.13 meV per atom in nine of ten, but about one magnetic run in fifty ended in another state."}, "notes": ["A learned potential took the relaxation's first steps, and DFT finished it. No distortion of lower symmetry was looked for, except any that an order of spins or orbitals brings, so the crystal may be unstable against one.", "The values with spin–orbit coupling rest on a further run, with no atom moved. All the others leave it out.", "The hull is built from a list of measured and predicted phases of these elements, in the same method. Most of those were relaxed by a learned potential and then loosely by DFT, which in a few left the potential's cell as it was.", "In our tests the cohesive energies of 22 transition metals missed by 0.4 eV per atom on average, and a compound carries its elements' errors in proportion.", "Our list of phases has no other structure of this formula, so none was compared."], "caution": "Some of these results are doubtful; see the notes after them.", "structure": {"origin_choice": 2, "cell": {"a": 10.793}, "sites": [["Hg", "8a", 0.125, 0.125, 0.125], ["Sc", "16d", 0.5, 0.5, 0.5], ["S", "32e", 0.2609, 0.2609, 0.2609]], "relaxed_in": "r²SCAN", "before_relaxation": {"source": "a calculated one, made by putting other elements into a structure from the Materials Project or the Crystallography Open Database and relaxing it with the learned potential PET-OMat", "space_group": "Fd-3m", "origin_choice": 2, "cell": {"a": 10.858}, "sites": [["Hg", "8a", 0.125, 0.125, 0.125], ["Sc", "16d", 0.5, 0.5, 0.5], ["S", "32e", 0.2615, 0.2615, 0.2615]]}}, "values": {"formation_energy_eV_per_atom": -1.646, "energy_above_hull_meV_per_atom": 0, "cohesive_energy_eV_per_atom": 4.55, "band_gap_eV": 0.54, "gap_is_direct": true, "least_direct_gap_eV": 0.54, "density_g_per_cm3": 4.42, "volume_Å3_per_atom": 22.45, "magnetic_order": "none", "formation_energy_with_spin_orbit_eV_per_atom": -1.65, "band_gap_with_spin_orbit_eV": 0.52, "least_direct_gap_with_spin_orbit_eV": 0.52, "dimensions_of_bonding": 3, "is_polar": false, "nearest_neighbours_Å": {"Hg–S": 2.54, "Sc–S": 2.59}, "neighbours": {"Hg": "4 S at 2.54 Å [HgS₄ tetrahedron]", "Sc": "6 S at 2.59 Å [ScS₆ octahedron, angles 85 to 95°]", "S": "1 Hg at 2.54 Å and 3 Sc at 2.59 Å"}, "shortest_distances_of_other_pairs_Å": {"Sc–Sc": 3.82}, "lowest_mixture_of_other_formulas": [{"formula": "Sc2S3", "space_group": "Fddd", "share_of_atoms": 0.714, "formation_energy_eV_per_atom": -2.197, "structure_is_from": "the Materials Project"}, {"formula": "HgS", "space_group": "P3_221", "share_of_atoms": 0.286, "formation_energy_eV_per_atom": -0.24, "structure_is_from": "the Materials Project"}], "energy_above_that_mixture_meV_per_atom": -8}, "notes_on_the_results": {"notes": ["With a gap as narrow as this crystal's, r²SCAN can put the wrong valley lowest, as it does in Ge.", "Through its 4 S, Hg shares corners with 12 Sc. Through its 6 S, Sc shares edges with 6 Sc, and corners with 6 Hg.", "The formation energy is relative to solid Hg, hcp Sc (ferromagnetic in r²SCAN, unlike the real metal; the moments lower that metal by about 40 meV per Sc atom) and orthorhombic S₈.", "The relaxed crystal is itself among the listed phases, one built by analogy with a form of CdSc₂S₄.", "No moments survive from a start with parallel spins.", "The band gap is direct, at Γ.", "Without spin–orbit coupling, a narrow gap in r²SCAN of a compound of Sb, Te, Hg or Tl can be too wide as well as too narrow."]}, "run_times": {"relaxation_and_ground_state": ["The learned potential PET-MAD, first guess at the structure, which DFT may not use (14 atoms): 12 s on 4 vCPUs (Intel Xeon).", "r²SCAN single point, 4 runs (14 atoms): from 7 s (3×3×3 k-mesh, spin-polarised) to 10 s (128 k-points) on 4 vCPUs (Intel Xeon), summing to 31 s.", "r²SCAN relaxation (14 atoms, 4×4×4 k-mesh, 4 steps): 10 s on 4 vCPUs (Intel Xeon).", "r²SCAN single point with band energies, 2 runs (14 atoms, 4×4×4 k-mesh): 7 s (bands at 2 k-points) and 12 s (bands at 32 k-points) on 4 vCPUs (Intel Xeon).", "r²SCAN+SOC single point with band energies (14 atoms, 4×4×4 k-mesh, bands at 6 k-points): 4 s on 16 vCPUs (AMD EPYC).", "Together these used 5.9 vCPU-minutes."]}}